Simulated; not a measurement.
{"formula": "BaCrOsO6", "space_group": "P312", "property": "a calculation that gave no result", "of": {"calculation": "a fit to the energies of spin orders", "settings": {"transition": "Néel"}}, "method": {"name": "a fit to the energies of spin orders, for the crystal as relaxed in r²SCAN", "program": "The DFT code for the ground state"}, "notes": ["The remaining notes are on the crystal's structure and ground state.", "With spin–orbit coupling a gap in r²SCAN is usually too narrow, so it needn't be nearer the real one than the gap without.", "The magnetic orders were compared without spin–orbit coupling, which is strong on Os, and can change which is lowest.", "r²SCAN can choose the wrong magnetic order, or give one to a crystal that really has none."], "caution": "The crystal's structure or ground state is in some doubt; see the notes after the results.", "structure": {"cell": {"a": 5.161, "c": 5.648}, "sites": [["Ba", "1a", 0, 0, 0], ["Cr", "1d", "1/3", "2/3", 0.5], ["Os", "1f", "2/3", "1/3", 0.5], ["O", "6l", 0.3999, 0.0042, 0.6909]], "relaxed_in": "r²SCAN", "starting_structure": "a calculated one from the Alexandria database"}, "ground_state": {"method": "r²SCAN", "program": "dft", "energy_above_hull_meV_per_atom": 76, "magnetic_order": "antiferromagnetic"}, "notes_on_the_results": {"notes": ["The calculation in r²SCAN gave no ordering temperature. The couplings were to be fitted to the energies of collinear orders. 14 runs were made, in cells of up to 18 atoms, of which 7 are left out, for moments that changed their sizes or directions. The k-meshes have 72 to 150 points. That leaves too few to fix the couplings, so there are no values. Spins that turn over or change size with their order don't follow a Heisenberg model.", "The remaining notes are on the crystal's structure and ground state.", "Without a U, the gap in r²SCAN of a compound with moments on an open d shell can be several times too narrow."]}, "run_times": {"this_calculation": ["r²SCAN single point, 6 runs (spin-polarised): from 16 s (9 atoms, 150 k-points) to 28 s (18 atoms, 75 k-points) on 4 vCPUs (Intel Xeon), summing to 2.3 min.", "r²SCAN single point, 8 runs (18 atoms, spin-polarised): from 10 s (80 k-points) to 26 s (72 k-points) on 16 vCPUs (Intel Xeon), summing to 2.4 min.", "Together these used 48 vCPU-minutes."]}}